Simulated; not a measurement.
{"series": "dissociative adsorption, as the crystal changes (reaction: HCl(g) → Cl* + H*; face: (001)-β2(2×4); cover of the other sites: none; at the two atoms of one dimer (bare As and bare As))", "what_changes": "the crystal", "about": "These values are gathered from the members' own records, and the series may have further members that aren't given here. A pair of members is compared in the methods that have both. The methods disagree on it if two put it in opposite orders, each by more than any stated margin, and it's otherwise too close to tell if one is within that margin. Signs are counted likewise. A percentage is null where the mean size is within the margin. Agreement between methods doesn't show that they're right.", "quantities": [{"quantity": "the barrier from the lowest earlier minimum on the surface to the saddle, in eV"}, {"quantity": "the largest rise on the whole way from the reactants to the products, any desorption included, in eV"}, {"quantity": "the saddle's energy from the gas, in eV", "methods_and_checks": ["Plane-wave PAW DFT on slabs in the DFT code, with no zero-point terms. A learned potential proposed the structures, r²SCAN+rVV10 converged them, and any other method is a single point on those. This sort of step missed our check against measurements. Against 3 measured activation energies of hydrides' and HCl's sticking on Si(001) and Ge(001), with zero-point terms added and the lowest of our mechanisms for each, r²SCAN+rVV10 was off by 0.33 eV on average (98% of their mean size), and too low in each. On the same structures the error was 0.26 eV (77%) in HSE06-D3(BJ), 0.21 eV (62%) in rev-vdW-DF2, 0.19 eV (57%) in RPBE. An apparent activation energy of sticking is only a rough measure of the saddle's energy from the gas. RPBE has no dispersion term, so can put a state that dispersion binds, as it does a large adsorbed molecule, far too high. The methods' agreement is therefore also counted without it."], "members": [{"member": "GaAs", "note": "Its own record lists a doubt. Its barrier is out of a deeper well, in which a bond has already changed. ", "r²SCAN+rVV10": 0.57, "HSE06-D3(BJ)": 0.62, "rev-vdW-DF2": 0.53, "RPBE": 0.94}, {"member": "InAs", "note": "Its own record lists a doubt. ", "r²SCAN+rVV10": 0.69, "HSE06-D3(BJ)": 0.73, "rev-vdW-DF2": 0.59, "RPBE": 0.99}], "agreement": {"margin": 0.03, "all methods but RPBE": {"on_each_member's_sign": {"agree": 2, "disagree": 0}, "on_each_pair's_order": {"agree": 1, "disagree": 0}}, "all methods": {"on_each_member's_sign": {"agree": 2, "disagree": 0}, "on_each_pair's_order": {"agree": 1, "disagree": 0}}, "HSE06-D3(BJ) against r²SCAN+rVV10": {"on_each_member's_sign": {"agree": 2, "disagree": 0}, "on_each_pair's_order": {"agree": 1, "disagree": 0}, "mean_difference": 0.045, "mean_absolute_difference_as_percent_of_the_mean_size": 7.1, "mean_absolute_difference_in_changes_between_members_as_percent_of_their_mean_size": 8.3}, "rev-vdW-DF2 against r²SCAN+rVV10": {"on_each_member's_sign": {"agree": 2, "disagree": 0}, "on_each_pair's_order": {"agree": 1, "disagree": 0}, "mean_difference": -0.07, "mean_absolute_difference_as_percent_of_the_mean_size": 11.1, "mean_absolute_difference_in_changes_between_members_as_percent_of_their_mean_size": 50.0}, "RPBE against r²SCAN+rVV10": {"on_each_member's_sign": {"agree": 2, "disagree": 0}, "on_each_pair's_order": {"agree": 1, "disagree": 0}, "mean_difference": 0.335, "mean_absolute_difference_as_percent_of_the_mean_size": 53.2, "mean_absolute_difference_in_changes_between_members_as_percent_of_their_mean_size": 58.3}}}, {"quantity": "the adsorption energy, in eV", "methods_and_checks": ["Plane-wave PAW DFT on slabs in the DFT code, with no zero-point terms. A learned potential proposed the structures, r²SCAN+rVV10 converged them, and any other method is a single point on those. This sort of step missed our check against measurements. Against 3 measured activation energies of hydrides' and HCl's sticking on Si(001) and Ge(001), with zero-point terms added and the lowest of our mechanisms for each, r²SCAN+rVV10 was off by 0.33 eV on average (98% of their mean size), and too low in each. On the same structures the error was 0.26 eV (77%) in HSE06-D3(BJ), 0.21 eV (62%) in rev-vdW-DF2, 0.19 eV (57%) in RPBE. An apparent activation energy of sticking is only a rough measure of the saddle's energy from the gas. RPBE has no dispersion term, so can put a state that dispersion binds, as it does a large adsorbed molecule, far too high. The methods' agreement is therefore also counted without it."], "members": [{"member": "GaAs", "note": "Its own record lists a doubt. Its barrier is out of a deeper well, in which a bond has already changed. ", "r²SCAN+rVV10": -0.33, "HSE06-D3(BJ)": -0.37, "rev-vdW-DF2": -0.26, "RPBE": 0.04}, {"member": "InAs", "note": "Its own record lists a doubt. ", "r²SCAN+rVV10": -0.35, "HSE06-D3(BJ)": -0.38, "rev-vdW-DF2": -0.27, "RPBE": 0.03}], "agreement": {"margin": 0.03, "all methods but RPBE": {"on_each_member's_sign": {"agree": 2, "disagree": 0}, "on_each_pair's_order": {"agree": 0, "disagree": 0, "too_close_to_tell": 1}}, "all methods": {"on_each_member's_sign": {"agree": 0, "disagree": 1, "too_close_to_tell": 1}, "on_each_pair's_order": {"agree": 0, "disagree": 0, "too_close_to_tell": 1}}, "HSE06-D3(BJ) against r²SCAN+rVV10": {"on_each_member's_sign": {"agree": 2, "disagree": 0}, "on_each_pair's_order": {"agree": 0, "disagree": 0, "too_close_to_tell": 1}, "mean_difference": -0.035, "mean_absolute_difference_as_percent_of_the_mean_size": 10.3, "mean_absolute_difference_in_changes_between_members_as_percent_of_their_mean_size": null}, "rev-vdW-DF2 against r²SCAN+rVV10": {"on_each_member's_sign": {"agree": 2, "disagree": 0}, "on_each_pair's_order": {"agree": 0, "disagree": 0, "too_close_to_tell": 1}, "mean_difference": 0.075, "mean_absolute_difference_as_percent_of_the_mean_size": 22.1, "mean_absolute_difference_in_changes_between_members_as_percent_of_their_mean_size": null}, "RPBE against r²SCAN+rVV10": {"on_each_member's_sign": {"agree": 0, "disagree": 1, "too_close_to_tell": 1}, "on_each_pair's_order": {"agree": 0, "disagree": 0, "too_close_to_tell": 1}, "mean_difference": 0.375, "mean_absolute_difference_as_percent_of_the_mean_size": 110.3, "mean_absolute_difference_in_changes_between_members_as_percent_of_their_mean_size": null}}}, {"quantity": "the reaction energy, in eV", "methods_and_checks": ["Plane-wave PAW DFT on slabs in the DFT code, with no zero-point terms. A learned potential proposed the structures, r²SCAN+rVV10 converged them, and any other method is a single point on those. This sort of step missed our check against measurements. Against 3 measured activation energies of hydrides' and HCl's sticking on Si(001) and Ge(001), with zero-point terms added and the lowest of our mechanisms for each, r²SCAN+rVV10 was off by 0.33 eV on average (98% of their mean size), and too low in each. On the same structures the error was 0.26 eV (77%) in HSE06-D3(BJ), 0.21 eV (62%) in rev-vdW-DF2, 0.19 eV (57%) in RPBE. An apparent activation energy of sticking is only a rough measure of the saddle's energy from the gas. RPBE has no dispersion term, so can put a state that dispersion binds, as it does a large adsorbed molecule, far too high. The methods' agreement is therefore also counted without it."], "members": [{"member": "GaAs", "note": "Its own record lists a doubt. Its barrier is out of a deeper well, in which a bond has already changed. ", "r²SCAN+rVV10": -0.33, "HSE06-D3(BJ)": -0.37, "rev-vdW-DF2": -0.25, "RPBE": 0.23}, {"member": "InAs", "note": "Its own record lists a doubt. ", "r²SCAN+rVV10": -0.44, "HSE06-D3(BJ)": -0.48, "rev-vdW-DF2": -0.34, "RPBE": 0.08}], "agreement": {"margin": 0.03, "all methods but RPBE": {"on_each_member's_sign": {"agree": 2, "disagree": 0}, "on_each_pair's_order": {"agree": 1, "disagree": 0}}, "all methods": {"on_each_member's_sign": {"agree": 0, "disagree": 2}, "on_each_pair's_order": {"agree": 1, "disagree": 0}}, "HSE06-D3(BJ) against r²SCAN+rVV10": {"on_each_member's_sign": {"agree": 2, "disagree": 0}, "on_each_pair's_order": {"agree": 1, "disagree": 0}, "mean_difference": -0.04, "mean_absolute_difference_as_percent_of_the_mean_size": 10.4, "mean_absolute_difference_in_changes_between_members_as_percent_of_their_mean_size": 0.0}, "rev-vdW-DF2 against r²SCAN+rVV10": {"on_each_member's_sign": {"agree": 2, "disagree": 0}, "on_each_pair's_order": {"agree": 1, "disagree": 0}, "mean_difference": 0.09, "mean_absolute_difference_as_percent_of_the_mean_size": 23.4, "mean_absolute_difference_in_changes_between_members_as_percent_of_their_mean_size": 18.2}, "RPBE against r²SCAN+rVV10": {"on_each_member's_sign": {"agree": 0, "disagree": 2}, "on_each_pair's_order": {"agree": 1, "disagree": 0}, "mean_difference": 0.54, "mean_absolute_difference_as_percent_of_the_mean_size": 140.3, "mean_absolute_difference_in_changes_between_members_as_percent_of_their_mean_size": 36.4}}}]}